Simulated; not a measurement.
{"formula": "Cr2O3", "space_group": "R-3c", "property": "an error bar on a formation energy", "method": {"name": "BEEF-vdW's ensemble, starting from the crystal as relaxed in r²SCAN+U (U = 1 eV on Cr)", "program": "VASP 6.6.1", "settings": {"compare": "elements"}, "run_in": "BEEF-vdW", "as_run": ["Energies in BEEF-vdW, by VASP. Each spread is one standard deviation over its ensemble of functionals, with the structures and densities held.", "The crystal was relaxed again in BEEF-vdW, from its ground state's magnetic order, and its volume grew by 2.4%."], "by_quantity": ["formation energy: BEEF-vdW, with its ensemble's spread"], "in_general": "The crystal, its elements and competing phases are relaxed in BEEF-vdW, a trained functional with an ensemble of variants (Wellendorff et al., 2012). Of our 124 nonmagnetic compounds, 65% had a measured enthalpy within one spread. BEEF-vdW's formation enthalpies were 0.18 eV per atom too shallow for insulators, 0.12 for carbides, nitrides and borides, and about right for intermetallics. The spread misses errors that all variants share, as in NiO. VASP gives the energies, their parts, forces and stresses, and ASE makes the ensemble's members from the parts. Our own scripts step the structures to their minima, take differences between phases, and work out the members' spread and shares."}, "notes": ["Energies in BEEF-vdW, by VASP. Each spread is one standard deviation over its ensemble of functionals, with the structures and densities held.", "It wasn't set against any competing phase.", "BEEF-vdW is run without the Hubbard U that the ground state had on Cr, so a partly filled shell's gap may shrink or close.", "All the ensemble's functionals are GGAs, so its spread leaves out what a U or exact exchange would do to d or f electrons with moments. Our 124 test compounds had no moments."], "values": {"formation_energy_in_BEEF-vdW_in_eV_per_atom": -2.03, "spread_of_the_formation_energy_over_BEEF-vdW's_ensemble_in_eV_per_atom": 0.298}, "structure": {"cell": {"a": 4.966, "c": 13.635}, "sites": [["Cr", "12c", 0, 0, 0.1525], ["O", "18e", 0.3057, 0, 0.25]], "relaxed_in": "r²SCAN+U (U = 1 eV on Cr)", "starting_structure": "a measured one from the Crystallography Open Database"}, "notes_on_the_results": {"notes": ["The crystal was relaxed again in BEEF-vdW, from its ground state's magnetic order, and its volume grew by 2.4%.", "Formation energy: −2.030 eV per atom, with a spread of 0.298, from antiferromagnetic bcc Cr (space group Im-3m) and O₂ molecules."], "on_the_method": {"uncertainty_of_the_calculation": {"formation energy": "0.3 eV per atom"}}}, "run_times": {"this_calculation": ["VASP, BEEF-vdW single point, 2 runs (10 atoms, spin-polarised): 39 s (4×4×4 k-mesh, light settings) and 2.2 min (6×6×6 k-mesh) on 16 vCPUs.", "The learned potential PET-OMat, finite-difference Hessian to precondition DFT's relaxation (10 atoms): 9 s on 4 vCPUs (AMD EPYC).", "VASP, BEEF-vdW relaxation (10 atoms, 4×4×4 k-mesh, spin-polarised, 4 steps): 3.4 min on 16 vCPUs (AMD EPYC).", "VASP, BEEF-vdW single point with its error ensemble, 3 runs (spin-polarised): from 37 s (2 atoms, 4,394 k-points) to 4.4 min (2 atoms, 1 k-point) on 16 vCPUs (AMD EPYC), summing to 7.0 min.", "Together these used 3.5 vCPU-hours."]}}